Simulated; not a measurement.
{"formula": "YScZn2Sn2", "space_group": "P6_3/mmc", "property": "optical response and colour of a metal", "method": {"name": "r²SCAN", "program": "dft", "known_error": "In our tests on 21 metals, its reflectance near 633 nm missed the measured one by 4 percentage points in the median, but by 19 to 28 in copper, TiN and AuAl₂, and in an earlier test by 38 in VN."}, "notes": ["The spectrum is that of independent particles, without local fields or spin–orbit coupling. The free electrons' damping isn't calculated, but taken as 0.1 eV. The transitions between bands are smeared by 0.1 eV, and their lifetimes, which would smooth peaks and dips, are left out.", "A reflectance is a flat surface's at normal incidence, and the colour is that of its mirror reflection in daylight. They and ε are means over polarisations. The film is free-standing and has that mean ε, and the sunlight is AM1.5G. The sphere is far smaller than the wavelength, and a value for a range is a mean over photon energy. The dip is the lowest clear local minimum from 390 to 750 nm, and its place is only rough.", "The lowest plasmon is taken as the first energy at which ε₁ rises through zero with an ε₂ under 2, or under 5 if that zero is sharp. The strongest peak of energy loss can lie far higher. Over 8 eV ε₁ often grazes zero, so the plasmon can be many eV wide, and another zero could have counted. Its energy hasn't been tested against measurement."], "caution": "The crystal's structure or ground state is in some doubt; see the notes after the results.", "values": {"unscreened_plasma_energy_of_free_electrons_eV": 2.26, "least_unscreened_plasma_energy_over_polarisations_eV": 1.77, "polarisation_of_plasmon_and_onset": "across c", "lowest_plasmon_eV": 13.83, "interband_onset_eV": null, "reflectance_percent": {"450 nm": 52, "550 nm": 53, "633 nm": 55, "650 nm": 57}, "permittivity_at_633_nm": {"ε1": 3.0, "ε2": 23}, "dip_in_reflectance": {"wavelength_nm": 390, "reflectance_percent": 48}, "interband_ε2": {"0.5 eV": 12, "0.75 eV": 21, "1 eV": 25, "1.25 eV": 25, "1.5 eV": 38, "2 eV": 23, "3 eV": 15, "5 eV": 9.4}, "colour_CIELAB": {"L*": 78, "a*": -1, "b*": 1, "C*": 2}, "sunlight_absorbed_by_an_opaque_piece_percent": 45, "daylight_through_a_10_nm_film_percent": 20, "width_of_hyperbolic_range_eV": 0.0, "absorption_of_a_small_sphere_in_water_um2_per_um3": {"400 to 700 nm": 13, "700 to 1350 nm": 3.0}, "mean_interband_ε2_from_800_to_2500_nm": 24}, "structure": {"cell": {"a": 4.429, "c": 15.397}, "sites": [["Y", "2b", 0, 0, 0.25], ["Sc", "2a", 0, 0, 0], ["Zn", "4f", "1/3", "2/3", 0.1566], ["Sn", "4f", "1/3", "2/3", 0.6069]], "relaxed_in": "r²SCAN", "starting_structure": "a calculated one from the Open Quantum Materials Database"}, "ground_state": {"method": "r²SCAN", "program": "dft", "energy_above_hull_meV_per_atom": 30, "magnetic_order": "none"}, "notes_on_the_results": {"notes": ["The free electrons' plasma energy is 2.26 eV (2.5 across c and 1.8 along c). The plasmon is given for light polarised across c, where the crystal conducts best. That polarisation's ε₁ first rises through zero at 0.39 eV, but with an ε₂ of 18 that is too damped to count as a plasmon. The lowest zero that is sharp, or has little loss, is the plasmon at 13.83 eV.", "Up to 8 eV, the mean ε₂ of the transitions between bands has a local peak of 39 at 1.6 eV. For light polarised across c, the ε₂ of the transitions between bands is already over 1 at 0.3 eV, the lowest energy that is looked at, so no onset is given. A clear window, in which it stays under 1 just above the plasmon, is looked for only where the plasmon lies under 5 eV.", "At 633 nm, by axis, ε is 7.6 + 23i across c and −6.1 + 23i along c. Depending on the polarisation, it reflects 52% across c and 61% along c, a contrast of 9 points.", "The absorption of a small sphere of it in water has no strong, clear peak between 0.5 and 5 eV, but rises to 56 μm² per μm³ by 5 eV. The sphere's plasmon needs ε₁ near −3.5 and a small ε₂.", "From 2.27 eV to 3.56 eV, ε₁ is negative for one polarisation and positive for another, and that is the widest of several such stretches. But to count as hyperbolic it has to be larger in size than ε₂ in both, and no such range is 0.05 eV wide. Within that stretch it comes nearest at 3.32 eV, where ε is 3.3 + 18i across c and −1.9 + 11i along c.", "The remaining notes are on the crystal's structure and ground state.", "The crystal lies 30 meV per atom above another structure of this formula, one from OQMD in space group P6_3/mmc too but with its atoms arranged differently."]}, "run_times": {"this_property": ["r²SCAN single point with independent-particle optics (12 atoms, 300 k-points, 169 bands, k·p interpolation between the k-points): 3.1 min on 4 vCPUs (Intel Xeon)."]}}